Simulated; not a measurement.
{"formula": "Na2GaAlSe4", "space_group": "I-4", "property": "effective masses", "method": {"name": "r²SCAN+rVV10 without spin–orbit coupling or phonons, as the bare bands' conductivity masses, averaged over each edge's carriers at 300 K", "program": "The DFT code and BoltzTraP2 26.3.1", "known_error": "In our tests against HSE06 with spin–orbit coupling, r²SCAN's mean masses were 8% off for the electrons of 12 semiconductors and 13% off for the holes of nine, which were mostly too light."}, "notes": ["A carrier's mass is the harmonic mean over directions.", "The distance to the next band is the least at one k-point, among the states within 0.1 eV of the edge.", "The remaining notes are on the crystal's structure and ground state.", "The gap in r²SCAN+rVV10 is typically 20 to 30% too narrow, by our tests."], "values": {"electron_mass_mₑ": 0.26, "electron_masses_by_direction_mₑ": {"in the ab plane": 0.25, "along c": 0.27}, "electron_density_of_states_mass_mₑ": 0.25, "effective_density_of_conduction_states_at_300_K_per_cm3": 3.1e+18, "conduction_bottom_at": "Γ", "distance_to_the_next_conduction_band_eV": 1.03, "hole_mass_mₑ": 0.72, "hole_masses_by_direction_mₑ": {"in the ab plane": 1.1, "along c": 0.42}, "hole_density_of_states_mass_mₑ": 0.75, "effective_density_of_valence_states_at_300_K_per_cm3": 1.6e+19, "valence_top_at": "Γ", "distance_to_the_next_valence_band_eV": 0.45}, "structure": {"cell": {"a": 6.64, "c": 9.307}, "sites": [["Na", "2a", 0, 0, 0], ["Na", "2c", 0, 0.5, 0.25], ["Ga", "2b", 0, 0, 0.5], ["Al", "2d", 0, 0.5, 0.75], ["Se", "8g", 0.1917, 0.2498, 0.6274]], "relaxed_in": "r²SCAN+rVV10", "starting_structure": "a calculated one from the Open Quantum Materials Database"}, "ground_state": {"method": "r²SCAN+rVV10", "program": "dft", "energy_above_hull_meV_per_atom": 6, "magnetic_order": "none"}, "run_times": {"this_property": ["r²SCAN+rVV10 single point with band energies, 2 runs (8 atoms, 4×4×4 k-mesh): 11 s (bands at 40 k-points) and 15 s (bands at 52 k-points) on 4 vCPUs (Intel Xeon).", "r²SCAN+rVV10 single point with band energies, 4 runs (8 atoms, 4×4×4 k-mesh): from 9 s (bands at 132 k-points) to 12 s (bands at 320 k-points) on 16 vCPUs (AMD EPYC), summing to 40 s.", "BoltzTraP2, band interpolation and Boltzmann transport (8 atoms, 3 bands, 357 irreducible k-points): 16 s on 4 vCPUs (AMD EPYC).", "Together these used 13 vCPU-minutes."]}}